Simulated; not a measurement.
{"material": "amorphous Be₂Nd₂O₅ on GaN", "family": "amorphous insulators on GaN and silicon carbide", "design": {"channel": "GaN", "host": "Be", "guest": "Nd", "share": 0.5, "nitrogen": 0}, "what": "one periodic stack of amorphous Be₂Nd₂O₅ and GaN(0001), with two interfaces", "formula": "Be26Ga120Nd26H18N120O74", "method": "Quenched from the melt with the learned potential PET-MAD, and partly relaxed in r²SCAN (our DFT code) with the channel's inner planes held. The barriers use this stack's line-up, HSE06 edges for the channel, and dielectric-dependent PBE0 edges for the vibrating glass. The channel is two mirrored halves, whose backs are capped with hydrogen and face each other across a gap.", "check_against_measurements": {"summary": "Barriers for holes were compared with 18 photoemission values from three groups, mostly of simple oxides on GaN. A change of insulator within one group's values was 0.63 eV off, against 1.03 eV for predicting no change, but among the metal oxides alone it was hardly better than predicting no change. Barriers for electrons failed the same check (1.6 eV off, no better than no change), and oxynitrides, the interface's own dipole and the other properties are unchecked.", "properties": {"barrier for holes": {"bar": "missed, with an error in a change of 0.63 eV, where 0.5 was allowed and predicting no change gives 1.03", "least_change_taken_as_resolved": "0.65 eV"}}, "failed": {"barrier for electrons": "an error in a change of 1.63 eV, against a bar of 0.50 and 1.60 for predicting no change"}}, "known_limit": "Against 12 measured cases on GaN and SiC, ten of this method's conduction edges were within about 0.8 eV, as often high as low. MgO's was about 3 eV too low, and that of an oxide of Al and Ti 1.5 eV too high. So a change in the barrier for electrons between insulators was no better than predicting none. Where our DFT code holds a lanthanide's 4f shell in the core, it uses pslibrary's PAW files with an added f projector. That projector was set by agreement with VASP, so a repeat in VASP isn't wholly independent.", "caveats": ["The learned potential treated Nd as La. DFT has Nd with its 4f shell in the core, so the edges leave out any 4f levels.", "By our own rule, a cell is partly crystallised if its cations' strongest Bragg peak is over half a perfect crystal's. Glassy ones have 0.15 to 0.4 of it, and some lie between.", "The hybrid's gaps of these glasses can miss those of real films by about 2 eV either way. Silica's is 9.9 eV against a measured 8.9 (Afanas'ev and Stesmans, 2000), and MgO's barriers on GaN are 2.3 eV for holes and 0.1 for electrons, against a measured 1.2 and 2.8 (Supardan and colleagues, 2019)."], "quench_ps": 14.1, "partly_crystallised": false, "strongest_bragg_peak_of_the_cations": 0.172, "barriers_ev": {"electrons": 1.586, "holes": 1.124}, "r2scan_gap_at_one_k_point_ev": 2.425, "largest_force_left_ev_angstrom": 0.069, "structure_from_learned_potential": {"lattice_angstrom": [[9.567, 5.524, 0.0], [-9.567, 5.524, 0.0], [0.0, 0.0, 46.049]], "sites_fractional": [["Ga", 0.001, 0.5007, 0.6086], ["Ga", 0.1636, 0.8306, 0.6081], ["Ga", 0.004, 0.9962, 0.6081], ["Ga", 0.1707, 0.3332, 0.6085], ["Ga", 0.3323, 0.6708, 0.6062], ["Ga", 0.3354, 0.169, 0.6088], ["Ga", 0.5013, 0.5033, 0.6076], ["Ga", 0.6674, 0.8343, 0.607], ["Ga", 0.5012, 0.0007, 0.609], ["Ga", 0.664, 0.3271, 0.6114], ["Ga", 0.8263, 0.6644, 0.6132], ["Ga", 0.8313, 0.1611, 0.6082], ["N", 0.1645, 0.6667, 0.5934], ["N", 0.3329, 0.9998, 0.5961], ["N", 0.1685, 0.1654, 0.5946], ["N", 0.3337, 0.5033, 0.5945], ["N", 0.5021, 0.8367, 0.5942], ["N", 0.5034, 0.3354, 0.5954], ["N", 0.6669, 0.6676, 0.5946], ["N", 0.8379, 0.9985, 0.5947], ["N", 0.6666, 0.166, 0.5948], ["N", 0.829, 0.4974, 0.5979], ["N", 0.9941, 0.8245, 0.5953], ["N", 0.0001, 0.3306, 0.5964], ["Ga", 0.1661, 0.6668, 0.5519], ["Ga", 0.3333, 1.0, 0.5531], ["Ga", 0.167, 0.1664, 0.5526], ["Ga", 0.3336, 0.5003, 0.5524], ["Ga", 0.5006, 0.8342, 0.5522], ["Ga", 0.5011, 0.3336, 0.553], ["Ga", 0.6676, 0.6667, 0.5527], ["Ga", 0.8343, 0.9999, 0.5525], ["Ga", 0.6665, 0.1671, 0.5528], ["Ga", 0.832, 0.5, 0.5542], ["Ga", 0.9983, 0.8311, 0.5531], ["Ga", 0.0002, 0.3331, 0.5532], ["N", 0.0, 0.5, 0.539], ["N", 0.1667, 0.8333, 0.539], ["N", 0.0, 0.0, 0.539], ["N", 0.1667, 0.3333, 0.539], ["N", 0.3333, 0.6667, 0.539], ["N", 0.3333, 0.1667, 0.539], ["N", 0.5, 0.5, 0.539], ["N", 0.6667, 0.8333, 0.539], ["N", 0.5, 0.0, 0.539], ["N", 0.6667, 0.3333, 0.539], ["N", 0.8333, 0.6667, 0.539], ["N", 0.8333, 0.1667, 0.539], ["Ga", 0.0, 0.5, 0.4965], ["Ga", 0.1667, 0.8333, 0.4965], ["Ga", 0.0, 0.0, 0.4965], ["Ga", 0.1667, 0.3333, 0.4965], ["Ga", 0.3333, 0.6667, 0.4965], ["Ga", 0.3333, 0.1667, 0.4965], ["Ga", 0.5, 0.5, 0.4965], ["Ga", 0.6667, 0.8333, 0.4965], ["Ga", 0.5, 0.0, 0.4965], ["Ga", 0.6667, 0.3333, 0.4965], ["Ga", 0.8333, 0.6667, 0.4965], ["Ga", 0.8333, 0.1667, 0.4965], ["N", 0.1667, 0.6667, 0.4826], ["N", 0.3333, 1.0, 0.4826], ["N", 0.1667, 0.1667, 0.4826], ["N", 0.3333, 0.5, 0.4826], ["N", 0.5, 0.8333, 0.4826], ["N", 0.5, 0.3333, 0.4826], ["N", 0.6667, 0.6667, 0.4826], ["N", 0.8333, 1.0, 0.4826], ["N", 0.6667, 0.1667, 0.4826], ["N", 0.8333, 0.5, 0.4826], ["N", 0.0, 0.8333, 0.4826], ["N", 1.0, 0.3333, 0.4826], ["Ga", 0.1667, 0.6667, 0.4401], ["Ga", 0.3333, 1.0, 0.4401], ["Ga", 0.1667, 0.1667, 0.4401], ["Ga", 0.3333, 0.5, 0.4401], ["Ga", 0.5, 0.8333, 0.4401], ["Ga", 0.5, 0.3333, 0.4401], ["Ga", 0.6667, 0.6667, 0.4401], ["Ga", 0.8333, 1.0, 0.4401], ["Ga", 0.6667, 0.1667, 0.4401], ["Ga", 0.8333, 0.5, 0.4401], ["Ga", 0.0, 0.8333, 0.4401], ["Ga", 1.0, 0.3333, 0.4401], ["N", 0.0, 0.5, 0.4262], ["N", 0.1667, 0.8333, 0.4262], ["N", 0.0, 0.0, 0.4262], ["N", 0.1667, 0.3333, 0.4262], ["N", 0.3333, 0.6667, 0.4262], ["N", 0.3333, 0.1667, 0.4262], ["N", 0.5, 0.5, 0.4262], ["N", 0.6667, 0.8333, 0.4262], ["N", 0.5, 0.0, 0.4262], ["N", 0.6667, 0.3333, 0.4262], ["N", 0.8333, 0.6667, 0.4262], ["N", 0.8333, 0.1667, 0.4262], ["Ga", 0.0, 0.5, 0.3837], ["Ga", 0.1667, 0.8333, 0.3837], ["Ga", 0.0, 0.0, 0.3837], ["Ga", 0.1667, 0.3333, 0.3837], ["Ga", 0.3333, 0.6667, 0.3837], ["Ga", 0.3333, 0.1667, 0.3837], ["Ga", 0.5, 0.5, 0.3837], ["Ga", 0.6667, 0.8333, 0.3837], ["Ga", 0.5, 0.0, 0.3837], ["Ga", 0.6667, 0.3333, 0.3837], ["Ga", 0.8333, 0.6667, 0.3837], ["Ga", 0.8333, 0.1667, 0.3837], ["N", 0.1667, 0.6667, 0.3698], ["N", 0.3333, 1.0, 0.3698], ["N", 0.1667, 0.1667, 0.3698], ["N", 0.3333, 0.5, 0.3698], ["N", 0.5, 0.8333, 0.3698], ["N", 0.5, 0.3333, 0.3698], ["N", 0.6667, 0.6667, 0.3698], ["N", 0.8333, 1.0, 0.3698], ["N", 0.6667, 0.1667, 0.3698], ["N", 0.8333, 0.5, 0.3698], ["N", 0.0, 0.8333, 0.3698], ["N", 1.0, 0.3333, 0.3698], ["H", 0.3333, 1.0, 0.3476], ["H", 0.1667, 0.1667, 0.3476], ["H", 0.3333, 0.5, 0.3476], ["H", 0.5, 0.8333, 0.3476], ["H", 0.6667, 0.6667, 0.3476], ["H", 0.6667, 0.1667, 0.3476], ["H", 0.8333, 0.5, 0.3476], ["H", 0.0, 0.8333, 0.3476], ["H", 1.0, 0.3333, 0.3476], ["Ga", 0.012, 0.5003, 0.0026], ["Ga", 0.1637, 0.8284, 0.9982], ["Ga", 0.992, 0.9929, 0.0007], ["Ga", 0.1681, 0.3296, 0.0117], ["Ga", 0.3375, 0.6622, 0.9983], ["Ga", 0.3272, 0.1601, 0.9997], ["Ga", 0.4999, 0.4887, 0.9994], ["Ga", 0.6646, 0.8279, 0.9993], ["Ga", 0.4999, 0.9952, 0.9972], ["Ga", 0.6681, 0.3275, 0.0005], ["Ga", 0.8317, 0.6694, 0.9997], ["Ga", 0.8334, 0.162, 0.0001], ["N", 0.1754, 0.6692, 0.0142], ["N", 0.3326, 0.9954, 0.0124], ["N", 0.1612, 0.1584, 0.0151], ["N", 0.3366, 0.4969, 0.0146], ["N", 0.5001, 0.8301, 0.0131], ["N", 0.4985, 0.3235, 0.0142], ["N", 0.6617, 0.6599, 0.0138], ["N", 0.8282, 0.9948, 0.0147], ["N", 0.6663, 0.1606, 0.0135], ["N", 0.8383, 0.5008, 0.0124], ["N", 0.0002, 0.8307, 0.0143], ["N", 0.9989, 0.3279, 0.016], ["Ga", 0.169, 0.6686, 0.0563], ["Ga", 0.3338, 0.9987, 0.0553], ["Ga", 0.1661, 0.1622, 0.058], ["Ga", 0.3373, 0.5038, 0.0576], ["Ga", 0.5006, 0.8339, 0.0555], ["Ga", 0.4998, 0.3321, 0.0563], ["Ga", 0.6665, 0.6665, 0.0561], ["Ga", 0.8322, 0.999, 0.0565], ["Ga", 0.6657, 0.165, 0.056], ["Ga", 0.8335, 0.5007, 0.0559], ["Ga", 0.0005, 0.8324, 0.0563], ["Ga", 0.9968, 0.3323, 0.0584], ["N", 0.0, 0.5, 0.0703], ["N", 0.1667, 0.8333, 0.0703], ["N", 0.0, 0.0, 0.0703], ["N", 0.1667, 0.3333, 0.0703], ["N", 0.3333, 0.6667, 0.0703], ["N", 0.3333, 0.1667, 0.0703], ["N", 0.5, 0.5, 0.0703], ["N", 0.6667, 0.8333, 0.0703], ["N", 0.5, 0.0, 0.0703], ["N", 0.6667, 0.3333, 0.0703], ["N", 0.8333, 0.6667, 0.0703], ["N", 0.8333, 0.1667, 0.0703], ["Ga", 0.0, 0.5, 0.1128], ["Ga", 0.1667, 0.8333, 0.1128], ["Ga", 0.0, 0.0, 0.1128], ["Ga", 0.1667, 0.3333, 0.1128], ["Ga", 0.3333, 0.6667, 0.1128], ["Ga", 0.3333, 0.1667, 0.1128], ["Ga", 0.5, 0.5, 0.1128], ["Ga", 0.6667, 0.8333, 0.1128], ["Ga", 0.5, 0.0, 0.1128], ["Ga", 0.6667, 0.3333, 0.1128], ["Ga", 0.8333, 0.6667, 0.1128], ["Ga", 0.8333, 0.1667, 0.1128], ["N", 0.1667, 0.6667, 0.1267], ["N", 0.3333, 1.0, 0.1267], ["N", 0.1667, 0.1667, 0.1267], ["N", 0.3333, 0.5, 0.1267], ["N", 0.5, 0.8333, 0.1267], ["N", 0.5, 0.3333, 0.1267], ["N", 0.6667, 0.6667, 0.1267], ["N", 0.8333, 1.0, 0.1267], ["N", 0.6667, 0.1667, 0.1267], ["N", 0.8333, 0.5, 0.1267], ["N", 0.0, 0.8333, 0.1267], ["N", 1.0, 0.3333, 0.1267], ["Ga", 0.1667, 0.6667, 0.1692], ["Ga", 0.3333, 1.0, 0.1692], ["Ga", 0.1667, 0.1667, 0.1692], ["Ga", 0.3333, 0.5, 0.1692], ["Ga", 0.5, 0.8333, 0.1692], ["Ga", 0.5, 0.3333, 0.1692], ["Ga", 0.6667, 0.6667, 0.1692], ["Ga", 0.8333, 1.0, 0.1692], ["Ga", 0.6667, 0.1667, 0.1692], ["Ga", 0.8333, 0.5, 0.1692], ["Ga", 0.0, 0.8333, 0.1692], ["Ga", 1.0, 0.3333, 0.1692], ["N", 0.0, 0.5, 0.1831], ["N", 0.1667, 0.8333, 0.1831], ["N", 0.0, 0.0, 0.1831], ["N", 0.1667, 0.3333, 0.1831], ["N", 0.3333, 0.6667, 0.1831], ["N", 0.3333, 0.1667, 0.1831], ["N", 0.5, 0.5, 0.1831], ["N", 0.6667, 0.8333, 0.1831], ["N", 0.5, 0.0, 0.1831], ["N", 0.6667, 0.3333, 0.1831], ["N", 0.8333, 0.6667, 0.1831], ["N", 0.8333, 0.1667, 0.1831], ["Ga", 0.0, 0.5, 0.2256], ["Ga", 0.1667, 0.8333, 0.2256], ["Ga", 0.0, 0.0, 0.2256], ["Ga", 0.1667, 0.3333, 0.2256], ["Ga", 0.3333, 0.6667, 0.2256], ["Ga", 0.3333, 0.1667, 0.2256], ["Ga", 0.5, 0.5, 0.2256], ["Ga", 0.6667, 0.8333, 0.2256], ["Ga", 0.5, 0.0, 0.2256], ["Ga", 0.6667, 0.3333, 0.2256], ["Ga", 0.8333, 0.6667, 0.2256], ["Ga", 0.8333, 0.1667, 0.2256], ["N", 0.1667, 0.6667, 0.2395], ["N", 0.3333, 1.0, 0.2395], ["N", 0.1667, 0.1667, 0.2395], ["N", 0.3333, 0.5, 0.2395], ["N", 0.5, 0.8333, 0.2395], ["N", 0.5, 0.3333, 0.2395], ["N", 0.6667, 0.6667, 0.2395], ["N", 0.8333, 1.0, 0.2395], ["N", 0.6667, 0.1667, 0.2395], ["N", 0.8333, 0.5, 0.2395], ["N", 0.0, 0.8333, 0.2395], ["N", 1.0, 0.3333, 0.2395], ["H", 0.3333, 1.0, 0.2616], ["H", 0.1667, 0.1667, 0.2616], ["H", 0.3333, 0.5, 0.2616], ["H", 0.5, 0.8333, 0.2616], ["H", 0.6667, 0.6667, 0.2616], ["H", 0.6667, 0.1667, 0.2616], ["H", 0.8333, 0.5, 0.2616], ["H", 0.0, 0.8333, 0.2616], ["H", 1.0, 0.3333, 0.2616], ["Nd", 0.2956, 0.5372, 0.6833], ["O", 0.5145, 0.0224, 0.7414], ["Nd", 0.6396, 0.008, 0.8273], ["O", 0.3137, 0.5324, 0.823], ["O", 0.1489, 0.8166, 0.6488], ["O", 0.4696, 0.1525, 0.6973], ["Nd", 0.9255, 0.4475, 0.6927], ["Nd", 0.8614, 0.2994, 0.7746], ["O", 0.5927, 0.496, 0.748], ["O", 0.6818, 0.824, 0.9588], ["O", 0.9562, 0.3774, 0.9115], ["O", 0.3703, 0.204, 0.6488], ["O", 0.0871, 0.9161, 0.6963], ["O", 0.8758, 0.1201, 0.8151], ["O", 0.509, 0.8078, 0.9054], ["Be", 0.2396, 0.4159, 0.801], ["O", 0.087, 0.9291, 0.8771], ["O", 0.2532, 0.0664, 0.7679], ["Nd", 0.2971, 0.8887, 0.7083], ["O", 0.5482, 0.2631, 0.8648], ["O", 0.8409, 0.8442, 0.9123], ["Be", 0.7723, 0.9778, 0.6616], ["O", 0.8829, 0.1639, 0.7386], ["O", 0.8369, 0.996, 0.6921], ["O", 0.0354, 0.3678, 0.8509], ["Nd", 0.3105, 0.0049, 0.8609], ["O", 0.4626, 0.8059, 0.6921], ["Be", 0.0734, 0.8899, 0.6629], ["Nd", 0.9381, 0.0342, 0.8668], ["Nd", 0.9114, 0.7254, 0.8], ["O", 0.1299, 0.1953, 0.8333], ["Be", 0.5727, 0.7822, 0.707], ["Nd", 0.4688, 0.2692, 0.7701], ["O", 0.7112, 0.1553, 0.6966], ["Nd", 0.1196, 0.9854, 0.9283], ["Be", 0.158, 0.6792, 0.6578], ["O", 0.1423, 0.7976, 0.8188], ["O", 0.1613, 0.654, 0.692], ["Be", 0.4954, 0.8063, 0.8722], ["O", 0.3824, 0.8333, 0.8574], ["O", 0.653, 0.65, 0.809], ["O", 0.3287, 0.7119, 0.6453], ["Be", 0.0232, 0.2626, 0.825], ["Nd", 0.5896, 0.4368, 0.6967], ["O", 0.2888, 0.1549, 0.9607], ["O", 0.1452, 0.256, 0.7371], ["O", 0.605, 0.8062, 0.8514], ["O", 0.5804, 0.3835, 0.8142], ["O", 0.6569, 0.8301, 0.6479], ["O", 0.51, 0.0013, 0.6505], ["O", 0.0754, 0.6303, 0.889], ["Be", 0.5868, 0.4205, 0.8796], ["O", 0.6257, 0.5614, 0.8594], ["O", 0.0358, 0.5296, 0.6473], ["O", 0.3427, 0.0173, 0.9094], ["O", 0.6206, 0.834, 0.7379], ["Nd", 0.5079, 0.6453, 0.7734], ["O", 0.1059, 0.1902, 0.9023], ["Be", 0.0313, 0.3003, 0.7274], ["Nd", 0.1169, 0.158, 0.6856], ["Nd", 0.3175, 0.9069, 0.7845], ["Nd", 0.5231, 0.6179, 0.9282], ["O", 0.0508, 0.3293, 0.6933], ["O", 0.6163, 0.6766, 0.6942], ["Nd", 0.0661, 0.1089, 0.7785], ["O", 0.7281, 0.4609, 0.9002], ["O", 0.6454, 0.274, 0.652], ["Be", 0.7383, 0.4784, 0.7477], ["Nd", 0.1656, 0.6175, 0.8405], ["Nd", 0.2661, 0.3697, 0.8685], ["O", 0.6829, 0.3282, 0.9606], ["O", 0.8654, 0.1765, 0.9607], ["O", 0.0817, 0.3462, 0.7944], ["O", 0.792, 0.1157, 0.647], ["O", 0.8089, 0.4917, 0.7795], ["O", 0.9618, 0.9747, 0.9616], ["O", 0.5254, 0.875, 0.7854], ["O", 0.8244, 0.5716, 0.7193], ["O", 0.0293, 0.9868, 0.6472], ["O", 0.2227, 0.7344, 0.75], ["Be", 0.1794, 0.5821, 0.7422], ["O", 0.049, 0.4919, 0.964], ["Be", 0.6054, 0.5186, 0.8275], ["Nd", 0.8544, 0.8015, 0.7174], ["O", 0.4576, 0.0992, 0.8164], ["Be", 0.6748, 0.1405, 0.6626], ["Be", 0.2607, 0.3936, 0.7487], ["O", 0.7498, 0.0915, 0.8776], ["Be", 0.0892, 0.5042, 0.8991], ["O", 0.8256, 0.6867, 0.9594], ["Be", 0.5629, 0.247, 0.831], ["Be", 0.755, 0.4303, 0.8124], ["Be", 0.6792, 0.7261, 0.8415], ["Be", 0.8289, 0.83, 0.9481], ["O", 0.3613, 0.6501, 0.959], ["Nd", 0.0872, 0.3207, 0.9417], ["O", 0.6681, 0.3076, 0.7377], ["O", 0.4995, 0.5099, 0.6482], ["Nd", 0.485, 0.2525, 0.9324], ["O", 0.3278, 0.3853, 0.778], ["O", 0.4862, 0.4538, 0.9605], ["Nd", 0.8112, 0.3263, 0.8698], ["O", 0.2196, 0.3359, 0.6467], ["Nd", 0.8779, 0.5162, 0.942], ["Nd", 0.3065, 0.7878, 0.929], ["Nd", 0.6984, 0.0126, 0.9294], ["Be", 0.4683, 0.8421, 0.6596], ["Be", 0.5662, 0.9241, 0.7531], ["O", 0.0321, 0.445, 0.7399], ["O", 0.7824, 0.6631, 0.6524], ["Be", 0.4815, 0.1709, 0.6639], ["O", 0.5064, 0.9858, 0.957], ["O", 0.8494, 0.8162, 0.8417], ["Be", 0.8043, 0.0992, 0.7098], ["O", 0.3009, 0.5425, 0.7381], ["O", 0.2315, 0.5117, 0.9023], ["O", 0.356, 0.3575, 0.692], ["O", 0.9235, 0.8767, 0.764], ["O", 0.1475, 0.8132, 0.9581], ["Be", 0.6494, 0.6802, 0.6598], ["Nd", 0.885, 0.6938, 0.8782], ["Be", 0.3662, 0.3497, 0.6566], ["O", 0.8658, 0.539, 0.8357], ["O", 0.7239, 0.2723, 0.8194], ["O", 0.4527, 0.3968, 0.8991], ["Be", 0.5936, 0.158, 0.7183]]}, "structure_after_r2scan": {"lattice_angstrom": [[9.567, 5.524, 0.0], [-9.567, 5.524, 0.0], [0.0, 0.0, 46.049]], "sites_fractional": [["Ga", 0.0012, 0.504, 0.6095], ["Ga", 0.165, 0.8346, 0.6093], ["Ga", 0.0049, 0.0005, 0.6092], ["Ga", 0.1701, 0.3352, 0.6093], ["Ga", 0.3321, 0.6723, 0.6068], ["Ga", 0.3356, 0.1722, 0.6093], ["Ga", 0.5014, 0.5049, 0.6092], ["Ga", 0.6719, 0.8391, 0.6075], ["Ga", 0.5023, 0.0029, 0.6096], ["Ga", 0.6634, 0.3294, 0.6115], ["Ga", 0.8274, 0.6663, 0.6133], ["Ga", 0.8321, 0.1656, 0.6088], ["N", 0.1649, 0.6702, 0.594], ["N", 0.334, 0.0027, 0.5966], ["N", 0.1691, 0.1685, 0.5949], ["N", 0.3338, 0.5049, 0.5951], ["N", 0.5036, 0.8381, 0.595], ["N", 0.5034, 0.3377, 0.5956], ["N", 0.6671, 0.6697, 0.5953], ["N", 0.8401, 0.0039, 0.5948], ["N", 0.6666, 0.1681, 0.5951], ["N", 0.8293, 0.4995, 0.5979], ["N", 0.9957, 0.8288, 0.5961], ["N", 0.0009, 0.3349, 0.5967], ["Ga", 0.1659, 0.6672, 0.5524], ["Ga", 0.3334, 0.0004, 0.5534], ["Ga", 0.167, 0.1668, 0.5529], ["Ga", 0.3336, 0.5004, 0.5529], ["Ga", 0.5008, 0.8344, 0.5526], ["Ga", 0.5011, 0.334, 0.5533], ["Ga", 0.6672, 0.6667, 0.5532], ["Ga", 0.8349, 0.0008, 0.5527], ["Ga", 0.6665, 0.1673, 0.553], ["Ga", 0.832, 0.5002, 0.5543], ["Ga", 0.9985, 0.8318, 0.5536], ["Ga", 0.0004, 0.3337, 0.5535], ["N", 0.0, 0.5, 0.539], ["N", 0.1667, 0.8333, 0.539], ["N", 0.0, 0.0, 0.539], ["N", 0.1667, 0.3333, 0.539], ["N", 0.3333, 0.6667, 0.539], ["N", 0.3333, 0.1667, 0.539], ["N", 0.5, 0.5, 0.539], ["N", 0.6667, 0.8333, 0.539], ["N", 0.5, 0.0, 0.539], ["N", 0.6667, 0.3333, 0.539], ["N", 0.8333, 0.6667, 0.539], ["N", 0.8333, 0.1667, 0.539], ["Ga", 0.0, 0.5, 0.4965], ["Ga", 0.1667, 0.8333, 0.4965], ["Ga", 0.0, 0.0, 0.4965], ["Ga", 0.1667, 0.3333, 0.4965], ["Ga", 0.3333, 0.6667, 0.4965], ["Ga", 0.3333, 0.1667, 0.4965], ["Ga", 0.5, 0.5, 0.4965], ["Ga", 0.6667, 0.8333, 0.4965], ["Ga", 0.5, 0.0, 0.4965], ["Ga", 0.6667, 0.3333, 0.4965], ["Ga", 0.8333, 0.6667, 0.4965], ["Ga", 0.8333, 0.1667, 0.4965], ["N", 0.1667, 0.6667, 0.4826], ["N", 0.3333, 1.0, 0.4826], ["N", 0.1667, 0.1667, 0.4826], ["N", 0.3333, 0.5, 0.4826], ["N", 0.5, 0.8333, 0.4826], ["N", 0.5, 0.3333, 0.4826], ["N", 0.6667, 0.6667, 0.4826], ["N", 0.8333, 1.0, 0.4826], ["N", 0.6667, 0.1667, 0.4826], ["N", 0.8333, 0.5, 0.4826], ["N", 0.0, 0.8333, 0.4826], ["N", 1.0, 0.3333, 0.4826], ["Ga", 0.1667, 0.6667, 0.4401], ["Ga", 0.3333, 1.0, 0.4401], ["Ga", 0.1667, 0.1667, 0.4401], ["Ga", 0.3333, 0.5, 0.4401], ["Ga", 0.5, 0.8333, 0.4401], ["Ga", 0.5, 0.3333, 0.4401], ["Ga", 0.6667, 0.6667, 0.4401], ["Ga", 0.8333, 1.0, 0.4401], ["Ga", 0.6667, 0.1667, 0.4401], ["Ga", 0.8333, 0.5, 0.4401], ["Ga", 0.0, 0.8333, 0.4401], ["Ga", 1.0, 0.3333, 0.4401], ["N", 0.0, 0.5, 0.4262], ["N", 0.1667, 0.8333, 0.4262], ["N", 0.0, 0.0, 0.4262], ["N", 0.1667, 0.3333, 0.4262], ["N", 0.3333, 0.6667, 0.4262], ["N", 0.3333, 0.1667, 0.4262], ["N", 0.5, 0.5, 0.4262], ["N", 0.6667, 0.8333, 0.4262], ["N", 0.5, 0.0, 0.4262], ["N", 0.6667, 0.3333, 0.4262], ["N", 0.8333, 0.6667, 0.4262], ["N", 0.8333, 0.1667, 0.4262], ["Ga", 0.0, 0.5, 0.3837], ["Ga", 0.1667, 0.8333, 0.3837], ["Ga", 0.0, 0.0, 0.3837], ["Ga", 0.1667, 0.3333, 0.3837], ["Ga", 0.3333, 0.6667, 0.3837], ["Ga", 0.3333, 0.1667, 0.3837], ["Ga", 0.5, 0.5, 0.3837], ["Ga", 0.6667, 0.8333, 0.3837], ["Ga", 0.5, 0.0, 0.3837], ["Ga", 0.6667, 0.3333, 0.3837], ["Ga", 0.8333, 0.6667, 0.3837], ["Ga", 0.8333, 0.1667, 0.3837], ["N", 0.1667, 0.6667, 0.3698], ["N", 0.3333, 1.0, 0.3698], ["N", 0.1667, 0.1667, 0.3698], ["N", 0.3333, 0.5, 0.3698], ["N", 0.5, 0.8333, 0.3698], ["N", 0.5, 0.3333, 0.3698], ["N", 0.6667, 0.6667, 0.3698], ["N", 0.8333, 1.0, 0.3698], ["N", 0.6667, 0.1667, 0.3698], ["N", 0.8333, 0.5, 0.3698], ["N", 0.0, 0.8333, 0.3698], ["N", 1.0, 0.3333, 0.3698], ["H", 0.3333, 1.0, 0.3476], ["H", 0.1667, 0.1667, 0.3476], ["H", 0.3333, 0.5, 0.3476], ["H", 0.5, 0.8333, 0.3476], ["H", 0.6667, 0.6667, 0.3476], ["H", 0.6667, 0.1667, 0.3476], ["H", 0.8333, 0.5, 0.3476], ["H", 0.0, 0.8333, 0.3476], ["H", 1.0, 0.3333, 0.3476], ["Ga", 0.0096, 0.5035, 0.0022], ["Ga", 0.1643, 0.833, 0.9972], ["Ga", 0.9918, 0.9942, 0.0003], ["Ga", 0.1685, 0.3314, 0.0108], ["Ga", 0.3352, 0.6658, 0.9979], ["Ga", 0.3274, 0.1635, 0.9987], ["Ga", 0.5006, 0.4925, 0.999], ["Ga", 0.6643, 0.8293, 0.9985], ["Ga", 0.501, 0.9973, 0.9965], ["Ga", 0.665, 0.3283, 0.9999], ["Ga", 0.8324, 0.6723, 0.9992], ["Ga", 0.8336, 0.1641, 0.9992], ["N", 0.1739, 0.6725, 0.014], ["N", 0.3342, 0.9993, 0.0119], ["N", 0.1613, 0.1602, 0.0149], ["N", 0.3362, 0.5, 0.0141], ["N", 0.5002, 0.8319, 0.0129], ["N", 0.4973, 0.3264, 0.014], ["N", 0.663, 0.6629, 0.0137], ["N", 0.8278, 0.9967, 0.0143], ["N", 0.6668, 0.1631, 0.0131], ["N", 0.8352, 0.5016, 0.0123], ["N", 0.0008, 0.8326, 0.0142], ["N", 0.9993, 0.3305, 0.0154], ["Ga", 0.1691, 0.6694, 0.0559], ["Ga", 0.334, 0.9993, 0.0548], ["Ga", 0.1661, 0.1626, 0.0576], ["Ga", 0.3372, 0.504, 0.0571], ["Ga", 0.5007, 0.8341, 0.0552], ["Ga", 0.4996, 0.3322, 0.056], ["Ga", 0.6667, 0.667, 0.0559], ["Ga", 0.8319, 0.9991, 0.0561], ["Ga", 0.6657, 0.1652, 0.0555], ["Ga", 0.8328, 0.5008, 0.0555], ["Ga", 0.0006, 0.8326, 0.056], ["Ga", 0.997, 0.3325, 0.0578], ["N", 0.0, 0.5, 0.0703], ["N", 0.1667, 0.8333, 0.0703], ["N", 0.0, 0.0, 0.0703], ["N", 0.1667, 0.3333, 0.0703], ["N", 0.3333, 0.6667, 0.0703], ["N", 0.3333, 0.1667, 0.0703], ["N", 0.5, 0.5, 0.0703], ["N", 0.6667, 0.8333, 0.0703], ["N", 0.5, 0.0, 0.0703], ["N", 0.6667, 0.3333, 0.0703], ["N", 0.8333, 0.6667, 0.0703], ["N", 0.8333, 0.1667, 0.0703], ["Ga", 0.0, 0.5, 0.1128], ["Ga", 0.1667, 0.8333, 0.1128], ["Ga", 0.0, 0.0, 0.1128], ["Ga", 0.1667, 0.3333, 0.1128], ["Ga", 0.3333, 0.6667, 0.1128], ["Ga", 0.3333, 0.1667, 0.1128], ["Ga", 0.5, 0.5, 0.1128], ["Ga", 0.6667, 0.8333, 0.1128], ["Ga", 0.5, 0.0, 0.1128], ["Ga", 0.6667, 0.3333, 0.1128], ["Ga", 0.8333, 0.6667, 0.1128], ["Ga", 0.8333, 0.1667, 0.1128], ["N", 0.1667, 0.6667, 0.1267], ["N", 0.3333, 1.0, 0.1267], ["N", 0.1667, 0.1667, 0.1267], ["N", 0.3333, 0.5, 0.1267], ["N", 0.5, 0.8333, 0.1267], ["N", 0.5, 0.3333, 0.1267], ["N", 0.6667, 0.6667, 0.1267], ["N", 0.8333, 1.0, 0.1267], ["N", 0.6667, 0.1667, 0.1267], ["N", 0.8333, 0.5, 0.1267], ["N", 0.0, 0.8333, 0.1267], ["N", 1.0, 0.3333, 0.1267], ["Ga", 0.1667, 0.6667, 0.1692], ["Ga", 0.3333, 1.0, 0.1692], ["Ga", 0.1667, 0.1667, 0.1692], ["Ga", 0.3333, 0.5, 0.1692], ["Ga", 0.5, 0.8333, 0.1692], ["Ga", 0.5, 0.3333, 0.1692], ["Ga", 0.6667, 0.6667, 0.1692], ["Ga", 0.8333, 1.0, 0.1692], ["Ga", 0.6667, 0.1667, 0.1692], ["Ga", 0.8333, 0.5, 0.1692], ["Ga", 0.0, 0.8333, 0.1692], ["Ga", 1.0, 0.3333, 0.1692], ["N", 0.0, 0.5, 0.1831], ["N", 0.1667, 0.8333, 0.1831], ["N", 0.0, 0.0, 0.1831], ["N", 0.1667, 0.3333, 0.1831], ["N", 0.3333, 0.6667, 0.1831], ["N", 0.3333, 0.1667, 0.1831], ["N", 0.5, 0.5, 0.1831], ["N", 0.6667, 0.8333, 0.1831], ["N", 0.5, 0.0, 0.1831], ["N", 0.6667, 0.3333, 0.1831], ["N", 0.8333, 0.6667, 0.1831], ["N", 0.8333, 0.1667, 0.1831], ["Ga", 0.0, 0.5, 0.2256], ["Ga", 0.1667, 0.8333, 0.2256], ["Ga", 0.0, 0.0, 0.2256], ["Ga", 0.1667, 0.3333, 0.2256], ["Ga", 0.3333, 0.6667, 0.2256], ["Ga", 0.3333, 0.1667, 0.2256], ["Ga", 0.5, 0.5, 0.2256], ["Ga", 0.6667, 0.8333, 0.2256], ["Ga", 0.5, 0.0, 0.2256], ["Ga", 0.6667, 0.3333, 0.2256], ["Ga", 0.8333, 0.6667, 0.2256], ["Ga", 0.8333, 0.1667, 0.2256], ["N", 0.1667, 0.6667, 0.2395], ["N", 0.3333, 1.0, 0.2395], ["N", 0.1667, 0.1667, 0.2395], ["N", 0.3333, 0.5, 0.2395], ["N", 0.5, 0.8333, 0.2395], ["N", 0.5, 0.3333, 0.2395], ["N", 0.6667, 0.6667, 0.2395], ["N", 0.8333, 1.0, 0.2395], ["N", 0.6667, 0.1667, 0.2395], ["N", 0.8333, 0.5, 0.2395], ["N", 0.0, 0.8333, 0.2395], ["N", 1.0, 0.3333, 0.2395], ["H", 0.3333, 1.0, 0.2616], ["H", 0.1667, 0.1667, 0.2616], ["H", 0.3333, 0.5, 0.2616], ["H", 0.5, 0.8333, 0.2616], ["H", 0.6667, 0.6667, 0.2616], ["H", 0.6667, 0.1667, 0.2616], ["H", 0.8333, 0.5, 0.2616], ["H", 0.0, 0.8333, 0.2616], ["H", 1.0, 0.3333, 0.2616], ["Nd", 0.2888, 0.5396, 0.6836], ["O", 0.5042, 0.0308, 0.7407], ["Nd", 0.6366, 0.0283, 0.8262], ["O", 0.3075, 0.5439, 0.8274], ["O", 0.1533, 0.8274, 0.6505], ["O", 0.4687, 0.1656, 0.6976], ["Nd", 0.9243, 0.4583, 0.6939], ["Nd", 0.8677, 0.326, 0.7758], ["O", 0.5937, 0.5197, 0.7472], ["O", 0.6778, 0.8201, 0.958], ["O", 0.9509, 0.3963, 0.9108], ["O", 0.3612, 0.2061, 0.6495], ["O", 0.0937, 0.9318, 0.6978], ["O", 0.8708, 0.1397, 0.8148], ["O", 0.5108, 0.8174, 0.9047], ["Be", 0.2401, 0.4406, 0.8026], ["O", 0.089, 0.9442, 0.8769], ["O", 0.2581, 0.0997, 0.7721], ["Nd", 0.3057, 0.9032, 0.7074], ["O", 0.5455, 0.278, 0.8654], ["O", 0.8445, 0.8586, 0.9118], ["Be", 0.7901, 0.9998, 0.6627], ["O", 0.881, 0.186, 0.7407], ["O", 0.8492, 0.0176, 0.6944], ["O", 0.0283, 0.3848, 0.8518], ["Nd", 0.3127, 0.0187, 0.8614], ["O", 0.462, 0.8072, 0.692], ["Be", 0.0811, 0.9065, 0.6643], ["Nd", 0.9356, 0.0466, 0.8661], ["Nd", 0.9134, 0.7409, 0.8014], ["O", 0.119, 0.2084, 0.834], ["Be", 0.579, 0.7962, 0.7073], ["Nd", 0.4701, 0.299, 0.7713], ["O", 0.7113, 0.1695, 0.6977], ["Nd", 0.1205, 0.0013, 0.9274], ["Be", 0.1531, 0.6843, 0.6595], ["O", 0.1441, 0.8084, 0.8173], ["O", 0.1594, 0.6585, 0.6938], ["Be", 0.4991, 0.824, 0.8714], ["O", 0.379, 0.8484, 0.8592], ["O", 0.6522, 0.6685, 0.8087], ["O", 0.3238, 0.7114, 0.6461], ["Be", 0.0176, 0.2809, 0.8257], ["Nd", 0.5922, 0.4649, 0.6962], ["O", 0.29, 0.1673, 0.9599], ["O", 0.1441, 0.2736, 0.7391], ["O", 0.612, 0.8335, 0.8502], ["O", 0.5782, 0.4, 0.8149], ["O", 0.6904, 0.852, 0.648], ["O", 0.5134, 0.9998, 0.6508], ["O", 0.0749, 0.6519, 0.8891], ["Be", 0.5865, 0.4419, 0.8793], ["O", 0.6304, 0.5837, 0.8595], ["O", 0.0293, 0.538, 0.6485], ["O", 0.346, 0.0376, 0.9098], ["O", 0.6187, 0.8488, 0.7384], ["Nd", 0.511, 0.6649, 0.7726], ["O", 0.1001, 0.1998, 0.9025], ["Be", 0.0311, 0.3186, 0.729], ["Nd", 0.1163, 0.1718, 0.6875], ["Nd", 0.3163, 0.9314, 0.7839], ["Nd", 0.5003, 0.6222, 0.9282], ["O", 0.0516, 0.3426, 0.6948], ["O", 0.6405, 0.7034, 0.6947], ["Nd", 0.0651, 0.1305, 0.7802], ["O", 0.7268, 0.4768, 0.8998], ["O", 0.6399, 0.279, 0.6522], ["Be", 0.7365, 0.4941, 0.7477], ["Nd", 0.1657, 0.6375, 0.8424], ["Nd", 0.2528, 0.3815, 0.8693], ["O", 0.6696, 0.328, 0.9599], ["O", 0.8625, 0.1779, 0.9597], ["O", 0.0819, 0.3684, 0.7955], ["O", 0.7971, 0.1314, 0.6481], ["O", 0.8083, 0.5111, 0.7801], ["O", 0.9605, 0.9736, 0.9616], ["O", 0.5185, 0.89, 0.7858], ["O", 0.8257, 0.5843, 0.7192], ["O", 0.0292, 0.9974, 0.6488], ["O", 0.2265, 0.7629, 0.7482], ["Be", 0.1796, 0.6096, 0.7382], ["O", 0.0388, 0.4992, 0.9636], ["Be", 0.6041, 0.538, 0.8277], ["Nd", 0.8698, 0.8187, 0.7196], ["O", 0.4597, 0.1104, 0.8179], ["Be", 0.6728, 0.1474, 0.6635], ["Be", 0.2594, 0.4163, 0.7495], ["O", 0.7516, 0.1082, 0.8792], ["Be", 0.0854, 0.5241, 0.8992], ["O", 0.8305, 0.6911, 0.9591], ["Be", 0.5622, 0.2619, 0.8315], ["Be", 0.755, 0.4484, 0.8131], ["Be", 0.6831, 0.749, 0.8405], ["Be", 0.8286, 0.8318, 0.9475], ["O", 0.35, 0.6563, 0.9584], ["Nd", 0.0745, 0.3336, 0.9398], ["O", 0.6606, 0.3214, 0.7395], ["O", 0.489, 0.5002, 0.6493], ["Nd", 0.4806, 0.2712, 0.9305], ["O", 0.3322, 0.4177, 0.7791], ["O", 0.4877, 0.4641, 0.9601], ["Nd", 0.8076, 0.3404, 0.87], ["O", 0.2101, 0.3374, 0.6483], ["Nd", 0.8617, 0.513, 0.9418], ["Nd", 0.3145, 0.8126, 0.928], ["Nd", 0.6997, 0.0091, 0.9283], ["Be", 0.4568, 0.8437, 0.6603], ["Be", 0.5584, 0.9358, 0.7532], ["O", 0.0313, 0.4661, 0.7402], ["O", 0.7876, 0.6646, 0.6529], ["Be", 0.4805, 0.1923, 0.6651], ["O", 0.5102, 0.9847, 0.9564], ["O", 0.8532, 0.8337, 0.8413], ["Be", 0.8075, 0.1174, 0.7116], ["O", 0.301, 0.5625, 0.7367], ["O", 0.2266, 0.5268, 0.9024], ["O", 0.3519, 0.3646, 0.6936], ["O", 0.9335, 0.8961, 0.7653], ["O", 0.1566, 0.8329, 0.9573], ["Be", 0.6919, 0.7233, 0.6621], ["Nd", 0.8843, 0.7098, 0.8781], ["Be", 0.3586, 0.3511, 0.6579], ["O", 0.8649, 0.5562, 0.8366], ["O", 0.7237, 0.2901, 0.8198], ["O", 0.4485, 0.4175, 0.8981], ["Be", 0.5899, 0.1734, 0.7192]]}, "definitions": "The barrier for holes is the channel's valence edge less the insulator's, and that for electrons is the insulator's conduction edge less the channel's. By our own rule, the glass's valence edge passes over one filled level for every 20 anions, which in oxides usually puts it 0.2 to 0.7 eV under the highest, and with nitrogen can put it further. Its conduction edge passes over up to as many empty levels that are spread over fewer than ten atoms.", "run_times": ["r²SCAN and HSE06 on the channel's crystal in our DFT code (4 atoms): 11 s on 16 vCPUs (Intel Xeon).", "melt, quench and vibrations of the glass with PET-MAD, 6 runs (117 atoms): 1,978 to 2,668 s each on 4 vCPUs (AMD EPYC).", "r²SCAN relaxation of the glass in our DFT code, 6 runs (117 atoms): 189 to 383 s each on 16 vCPUs (AMD EPYC, Intel Xeon).", "levels of the glass in our DFT code, once with HSE06 and twice with dielectric-dependent PBE0, 6 runs (117 atoms): 188 to 441 s each on 16 vCPUs (AMD EPYC, Intel Xeon).", "melt and quench of the insulator on the channel with PET-MAD, 10 runs (294 atoms): 1,024 to 3,046 s each on 16 vCPUs (AMD EPYC).", "r²SCAN relaxation of the stack in our DFT code, 10 runs (384 atoms): 385 to 905 s each on 16 vCPUs (AMD EPYC, Intel Xeon)."]}